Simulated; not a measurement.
{"formula": "PbZrO3", "space_group": "I4/mcm", "property": "refractive index and optical absorption", "method": {"name": "r²SCAN with spin–orbit coupling, by independent particles, with the shift that would give HSE06's gap without the coupling, and without excitons, local fields or phonons", "program": "dft", "known_error": "In our tests it missed 15 measured gaps of compounds of Tl, Pb or Bi by 0.4 eV on average, mostly too low, and eight refractive indices were 4% too high."}, "notes": ["Each transition is smeared by 0.1 eV, which limits how well an onset is placed.", "The remaining notes are on the crystal's structure and ground state.", "The gap in r²SCAN is typically 20 to 30% too narrow, by our tests.", "With spin–orbit coupling a gap in r²SCAN is usually too narrow, so it needn't be nearer the real one than the gap without."], "caution": "The crystal's structure or ground state is in some doubt; see the notes after the results.", "values": {"refractive_index_at_long_wavelengths": 2.44, "electronic_permittivity": 5.94, "refractive_index_at_589_nm": 2.56, "refractive_index_at_589_nm_by_polarisation": {"across c": 2.55, "along c": 2.58}, "birefringence_at_long_wavelengths": 0.038, "birefringence_at_589_nm": 0.031, "abbe_number": 15, "onset_of_direct_absorption_at_1_per_μm_eV": 2.98, "onset_above_band_gap_eV": 0.2, "onset_of_direct_absorption_at_10_per_μm_eV": 4.03, "direct_absorption_at_589_nm_per_μm": 0, "efficiency_of_an_ideal_solar_cell_0.5_μm_thick_by_direct_absorption_percent": 4.2}, "measured": ["Measured on PbZrO3 (Pbam): electronic permittivity 4.8.", "Measured on PbZrO3 (Pbam): refractive index 2.2 (at 589 nm, greatest principal value).", "Measured on PbZrO3 (Pbam): refractive index 2.18 (at 589 nm, middle principal value).", "Measured on PbZrO3 (Pbam): refractive index 2.16 (at 589 nm, least principal value)."], "structure": {"cell": {"a": 5.807, "c": 8.388}, "sites": [["Pb", "4b", 0, 0.5, 0.25], ["Zr", "4c", 0, 0, 0], ["O", "4a", 0, 0, 0.25], ["O", "8h", 0.1956, 0.6956, 0]], "relaxed_in": "r²SCAN", "starting_structure": "a calculated one from the Open Quantum Materials Database"}, "ground_state": {"method": "r²SCAN", "program": "dft", "energy_above_hull_meV_per_atom": 56, "magnetic_order": "none"}, "notes_on_the_results": {"notes": ["Every transition is moved up by 0.58 eV, which without the coupling would make the least direct gap 3.32 eV, as in HSE06. The coupling narrows r²SCAN's least direct gap by 0.34 eV, to 2.39 eV, which the shift makes 2.98 eV. It narrows r²SCAN's band gap by 0.34 eV, and the same change turns the 3.12 eV in HSE06 into 2.78 eV.", "Some polarisation reaches 1 per μm at 2.98 eV, and at 3.56 eV all of them do, a spread of 0.59 eV. By axis, it is first reached at 2.98 eV across c and 3.56 eV along c.", "Up to 10 eV, the mean ε₂, smoothed, has peaks of 8.6 at 5.4 eV and 8.9 at 7.0 eV.", "Sunlight (AM1.5G) offers 3.2 mA/cm² above the band gap of 2.78 eV, of which a film 500 nm thick on a mirror, with no reflection at its front, absorbs 1.9 by direct transitions. With only the radiative loss of a perfect absorber with that gap, a film's efficiency would be 4.2%.", "Without the coupling, by the same functional and shift, absorption would reach 1 per μm at 3.33 eV, which is 0.21 eV above its band gap of 3.12 eV; the spread between polarisations would be 0.85 eV; the index at 589 nm would be 2.48; the Abbe number would be 18.9; a film's efficiency would be 1.8%.", "The remaining notes are on the crystal's structure and ground state.", "Another structure of this formula, a measured one (COD 2003071) in space group Pbam, lies 22 meV per atom below the crystal."]}, "run_times": {"this_property": ["HSE06 single point with band energies (10 atoms, 75 k-points, bands at 3 k-points): 12 s on 16 vCPUs (AMD EPYC).", "r²SCAN+SOC single point with band energies (10 atoms, 75 k-points, with a search for the band edges over many further k-points): 9 s on 16 vCPUs (AMD EPYC).", "r²SCAN+SOC single point with independent-particle optics (10 atoms, 5×5×5 k-mesh, 25×25×25 k-mesh for the optics, 82 empty bands): 17 min on 32 vCPUs (AMD EPYC).", "r²SCAN single point with independent-particle optics (10 atoms, 5×5×5 k-mesh, 25×25×25 k-mesh for the optics, 41 empty bands): 2.2 min on 16 vCPUs (AMD EPYC).", "r²SCAN single point with independent-particle optics (10 atoms, 5×5×5 k-mesh, 41 empty bands): 75 s on 4 vCPUs (Intel Xeon).", "Together these used 10 vCPU-hours."]}}